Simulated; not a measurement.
{"formula": "PdBe5", "space_group": "F-43m", "property": "optical response and colour of a metal", "method": {"name": "r²SCAN", "program": "dft", "known_error": "In our tests on 21 metals, its reflectance near 633 nm missed the measured one by 4 percentage points in the median, but by 19 to 28 in copper, TiN and AuAl₂, and in an earlier test by 38 in VN."}, "notes": ["The spectrum is that of independent particles, without local fields or spin–orbit coupling. The free electrons' damping isn't calculated, but taken as 0.1 eV. The transitions between bands are smeared by 0.1 eV, and their lifetimes, which would smooth peaks and dips, are left out.", "A reflectance is a flat surface's at normal incidence, and the colour is that of its mirror reflection in daylight. They and ε are means over polarisations. The film is free-standing and has that mean ε, and the sunlight is AM1.5G. The sphere is far smaller than the wavelength, and a value for a range is a mean over photon energy. The dip is the lowest clear local minimum from 390 to 750 nm, and its place is only rough.", "The lowest plasmon is taken as the first energy at which ε₁ rises through zero with an ε₂ under 2, or under 5 if that zero is sharp. The strongest peak of energy loss can lie far higher. Over 8 eV ε₁ often grazes zero, so the plasmon can be many eV wide, and another zero could have counted. Its energy hasn't been tested against measurement."], "values": {"unscreened_plasma_energy_of_free_electrons_eV": 3.27, "lowest_plasmon_eV": 19.4, "interband_onset_eV": null, "reflectance_percent": {"450 nm": 40, "550 nm": 52, "633 nm": 53, "650 nm": 52}, "permittivity_at_633_nm": {"ε1": 7.2, "ε2": 24}, "dip_in_reflectance": {"wavelength_nm": 410, "reflectance_percent": 39}, "interband_ε2": {"0.5 eV": 10, "0.75 eV": 12, "1 eV": 15, "1.25 eV": 25, "1.5 eV": 25, "2 eV": 24, "3 eV": 12, "5 eV": 10}, "colour_CIELAB": {"L*": 77, "a*": -1, "b*": 11, "C*": 11}, "sunlight_absorbed_by_an_opaque_piece_percent": 51, "daylight_through_a_10_nm_film_percent": 24, "absorption_of_a_small_sphere_in_water_um2_per_um3": {"400 to 700 nm": 14, "700 to 1350 nm": 3.7}, "mean_interband_ε2_from_800_to_2500_nm": 18}, "structure": {"cell": {"a": 5.975}, "sites": [["Pd", "4a", 0, 0, 0], ["Be", "4c", 0.25, 0.25, 0.25], ["Be", "16e", 0.6248, 0.6248, 0.6248]], "relaxed_in": "r²SCAN", "starting_structure": "a calculated one from the Materials Project"}, "ground_state": {"method": "r²SCAN", "program": "dft", "energy_above_hull_meV_per_atom": 0, "magnetic_order": "none"}, "notes_on_the_results": {"notes": ["The mean ε₁ first rises through zero at 0.57 eV, but with an ε₂ of 17 that is too damped to count as a plasmon. The lowest zero that is sharp, or has little loss, is the plasmon at 19.40 eV.", "Up to 8 eV, the mean ε₂ of the transitions between bands has local peaks of 27 at 1.4 eV and 17 at 3.8 eV. It is already over 1 at 0.3 eV, the lowest energy that is looked at, so no onset is given. A clear window, in which it stays under 1 just above the plasmon, is looked for only where the plasmon lies under 5 eV.", "The absorption of a small sphere of it in water has no strong, clear peak between 0.5 and 5 eV, but rises to 48 μm² per μm³ by 5 eV. The sphere's plasmon needs ε₁ near −3.5 and a small ε₂."]}, "run_times": {"this_property": ["r²SCAN single point with independent-particle optics (6 atoms, 10×10×10 k-mesh, 25 empty bands): 19 s on 4 vCPUs (AMD EPYC)."]}}